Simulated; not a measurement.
{"material": "amorphous SiO₂/largely crystalline HfO₂ with an oxide layer of 50% Ge and 50% Ra", "family": "dipole layers between amorphous silica and largely crystalline hafnia", "design": {"dopant": "Ra", "codopant": "Ge", "share": 50}, "added_cations_1e14_per_cm2": {"Ge": 3.63, "Ra": 3.63}, "method": "Learned potentials made this structure. NEP89 quenched the two films, and PET-MAD relaxed them, and then, with every mass set to 25 u, melted the middle of the stack at 5000 K, held it at 3200 K for 4.5 ps, cooled it to 1400 K in 9 ps and then to 100 K, and relaxed it. r²SCAN at 500 eV (PAW, Γ point, dipole correction) then relaxed it for up to 12 steps, towards 0.12 eV/Å. Atoms tagged 0 stayed where the potentials put them, and those tagged 2 moved as one body. The undoped stacks' and crystalline oxides' values were calculated beforehand in the DFT code, with the same PAW files. A threshold shift is the vacuum step of a blank, which is the same stack with a layer of HfO₂, less this stack's.", "check_against_measurements": "This method missed its check: for six elements, differences between mean shifts were 0.32 V off, where 0.25 was allowed and predicting no change gives 0.44. That supports a large change's direction, and not its size. The other quantities are unchecked. No measured shift was compared for Ge. No measured shift was compared for Ra.", "limits": "There is no silicon channel, gate metal or fixed charge, and the layer was put at the interface by hand. The potentials have no explicit long-range electrostatics. PET-MAD's energies favour large dipoles more than r²SCAN's do, so it probably exaggerates differences between layers. The slab's free faces can set its gap. The melt's height is fixed by an assumed volume for each oxide, which the added thickness mostly repeats.", "note": "This is one small glass. Its step scatters from glass to glass by 0.6 to 1.2 V, depending on the layer, so only the mean of many is a prediction. A state's shares are as the DFT code divides it among the atoms, and another division would give other shares.", "zero_of_the_shifts": "The blank only adds HfO₂ to HfO₂, which should shift nothing, yet its vacuum step lies 0.26 ± 0.05 V from that of the stack with no layer, for an unknown cause. So the zero of these shifts is unsure by about that much, and those from the blank were mostly more negative than the measured ones.", "threshold_shift_of_all_cells_V": {"mean": -0.895, "standard_error": 0.082, "cells": 118, "mean_from_the_stack_with_no_layer": -0.644}, "r2SCAN": {"vacuum_step_hafnia_less_silica_eV": -0.634, "slab_gap_eV": 3.64, "highest_filled_state_shares": {"O": 0.94, "Si": 0.0, "Hf": 0.04, "Ra": 0.02, "Ge": 0.0}, "lowest_empty_state_shares": {"O": 0.63, "Si": 0.04, "Hf": 0.04, "Ra": 0.17, "Ge": 0.12}, "threshold_shift_V": -1.01, "largest_force_left_eV_per_angstrom": 0.07, "dopants": {"Ge": {"effective_coordination_number": 4.17, "oxygen_bond_angstrom": 1.773, "share_of_its_oxygens_on_Si": 0.14, "share_of_its_oxygens_on_Hf": 0.5}, "Ra": {"effective_coordination_number": 5.24, "oxygen_bond_angstrom": 2.768, "share_of_its_oxygens_on_Si": 0.0, "share_of_its_oxygens_on_Hf": 0.72}}, "Si_O_Si_bridges": 47, "oxygens_on_one_Si": 2, "O_O_bonds": 0}, "structure_from_the_learned_potentials": {"cell_angstrom": [10.5, 10.5, 29.0], "elements": "O Si Si O O Si Si O O Si O O Si O O O O O Si O O O O O O O O O Si O O Si O O O Si Si O O O Si O O O Si O O Si O O Si Si Si O Si O O O O Si O O Si Si Si O Si Si O O O O O O Hf O Hf Hf O O O O Hf Hf O Hf O O O O O O Hf Hf O O Hf Hf O O Hf O O Hf Hf O O O O Hf Hf O O Hf O O Hf O O O O O Hf O O Hf O Hf O Hf O O O O Hf O O O Hf O O O O Hf O O O O Ra O O Ge Ra O O O O O Ge Ra Ge Ge O Ra", "tags": "01110100000101101000111101010101000000001111011110100011100101011101100111221122212122111222121122112212222111121121112212121211122222121122112111111111111111111111", "positions_angstrom": [[0.079, 10.281, 7.357], [8.084, 2.929, 11.24], [7.062, 5.603, 10.463], [0.677, 3.693, 9.502], [1.404, 2.57, 7.153], [6.738, 3.223, 8.774], [5.028, 10.358, 6.722], [2.867, 2.865, 5.043], [10.083, 4.404, 7.377], [9.795, 4.608, 5.766], [2.537, 8.238, 8.126], [7.946, 4.575, 11.399], [1.362, 2.436, 5.532], [8.957, 8.626, 11.455], [4.294, 0.398, 10.516], [9.0, 10.304, 5.198], [7.749, 6.972, 9.96], [5.268, 10.115, 8.301], [1.043, 3.939, 7.953], [8.203, 4.44, 5.414], [8.618, 9.188, 8.88], [5.72, 6.098, 11.257], [1.327, 2.0, 11.481], [0.644, 8.834, 9.891], [4.459, 1.349, 6.418], [5.647, 10.23, 16.295], [0.972, 0.906, 5.142], [4.492, 8.198, 10.02], [0.024, 10.211, 5.72], [1.608, 4.674, 11.682], [4.045, 9.175, 6.188], [4.274, 2.034, 10.339], [6.815, 3.069, 7.197], [0.403, 8.743, 5.198], [2.076, 5.134, 7.558], [9.358, 0.05, 8.41], [3.682, 5.298, 7.78], [0.218, 3.483, 5.005], [10.279, 6.094, 5.316], [7.656, 1.917, 5.079], [4.378, 6.665, 10.529], [0.727, 7.392, 12.107], [6.911, 2.139, 12.012], [2.993, 2.872, 9.785], [0.621, 7.326, 5.939], [3.976, 5.607, 9.359], [5.474, 2.408, 9.352], [5.148, 9.672, 9.838], [6.618, 9.456, 10.516], [2.228, 7.192, 5.728], [0.066, 8.75, 11.42], [4.264, 2.882, 5.889], [7.805, 0.562, 5.943], [8.265, 0.832, 7.488], [10.474, 1.145, 11.233], [8.001, 2.672, 9.64], [6.634, 4.803, 9.127], [6.435, 10.212, 5.939], [4.238, 3.925, 7.147], [1.678, 6.277, 11.33], [4.31, 6.599, 7.027], [1.322, 6.44, 9.758], [3.308, 7.849, 6.737], [1.713, 3.354, 10.686], [1.148, 7.744, 8.79], [9.975, 0.807, 9.723], [7.058, 3.302, 5.626], [7.938, 8.562, 10.2], [3.215, 6.674, 11.666], [5.545, 3.432, 5.01], [0.199, 7.421, 7.523], [9.397, 2.204, 11.865], [9.842, 7.27, 20.334], [5.164, 0.992, 13.887], [4.248, 3.783, 22.469], [0.366, 3.786, 23.944], [5.853, 9.075, 19.909], [0.747, 5.423, 19.781], [5.664, 5.538, 21.986], [3.134, 5.533, 22.181], [2.808, 0.282, 23.992], [8.921, 3.626, 16.544], [6.912, 2.032, 23.57], [8.456, 7.253, 18.617], [8.385, 5.533, 22.182], [6.913, 9.031, 23.57], [4.288, 8.979, 18.511], [1.881, 3.774, 20.179], [7.08, 0.249, 20.126], [8.057, 7.281, 23.993], [5.617, 3.786, 23.942], [5.661, 2.036, 21.984], [3.315, 3.849, 18.377], [1.663, 9.03, 23.571], [2.983, 7.459, 16.852], [9.864, 3.776, 20.177], [1.663, 5.532, 23.572], [4.25, 7.283, 22.471], [3.704, 8.952, 14.525], [7.015, 7.322, 20.064], [1.663, 2.032, 23.57], [0.367, 0.286, 23.943], [1.871, 7.412, 19.467], [9.5, 3.783, 22.47], [9.499, 7.284, 22.47], [0.366, 7.287, 23.946], [0.412, 2.037, 21.986], [10.002, 1.839, 18.36], [7.469, 2.048, 18.432], [8.585, 0.315, 18.708], [5.915, 5.515, 19.866], [3.135, 9.032, 22.182], [4.565, 3.832, 20.182], [8.581, 3.862, 18.472], [8.058, 0.281, 23.992], [4.011, 3.881, 16.536], [7.488, 9.162, 16.175], [7.091, 3.837, 20.112], [2.808, 7.28, 23.994], [3.134, 2.034, 22.18], [4.473, 7.317, 20.352], [8.384, 9.033, 22.182], [3.419, 0.442, 18.508], [2.809, 3.782, 23.995], [2.17, 2.113, 18.237], [9.498, 0.284, 22.468], [2.574, 10.4, 16.713], [6.017, 2.093, 19.935], [7.23, 5.505, 18.237], [4.248, 0.283, 22.469], [5.616, 0.287, 23.942], [0.414, 5.537, 21.987], [8.385, 2.034, 22.18], [5.616, 7.286, 23.945], [0.556, 8.995, 19.935], [0.413, 9.036, 21.986], [9.83, 0.255, 20.371], [4.541, 0.302, 20.328], [6.913, 5.532, 23.571], [5.663, 9.036, 21.987], [1.831, 0.092, 19.738], [4.434, 5.849, 18.372], [8.059, 3.782, 23.994], [0.809, 2.062, 19.87], [9.79, 9.022, 18.407], [4.249, 2.687, 11.828], [5.726, 3.812, 14.02], [9.777, 5.673, 18.359], [4.974, 5.922, 15.438], [6.582, 8.861, 14.344], [1.771, 5.098, 18.027], [5.181, 9.891, 14.628], [0.215, 6.092, 15.891], [4.76, 1.955, 18.335], [0.907, 8.552, 15.302], [8.592, 0.236, 16.488], [8.384, 7.423, 16.515], [0.292, 10.249, 12.049], [3.492, 7.355, 18.683], [6.308, 2.378, 16.14], [2.475, 8.872, 15.859], [5.511, 2.488, 12.984], [7.198, 9.082, 18.222], [0.34, 1.529, 15.895]]}, "structure_after_r2SCAN": {"cell_angstrom": [10.5, 10.5, 29.0], "elements": "O Si Si O O Si Si O O Si O O Si O O O O O Si O O O O O O O O O Si O O Si O O O Si Si O O O Si O O O Si O O Si O O Si Si Si O Si O O O O Si O O Si Si Si O Si Si O O O O O O Hf O Hf Hf O O O O Hf Hf O Hf O O O O O O Hf Hf O O Hf Hf O O Hf O O Hf Hf O O O O Hf Hf O O Hf O O Hf O O O O O Hf O O Hf O Hf O Hf O O O O Hf O O O Hf O O O O Hf O O O O Ra O O Ge Ra O O O O O Ge Ra Ge Ge O Ra", "tags": "01110100000101101000111101010101000000001111011110100011100101011101100111221122212122111222121122112212222111121121112212121211122222121122112111111111111111111111", "positions_angstrom": [[0.079, 10.281, 7.357], [8.091, 2.963, 11.249], [7.084, 5.613, 10.429], [0.725, 3.672, 9.495], [1.404, 2.57, 7.153], [6.734, 3.215, 8.786], [5.028, 10.358, 6.722], [2.867, 2.865, 5.043], [10.083, 4.404, 7.377], [9.795, 4.608, 5.766], [2.537, 8.238, 8.126], [8.003, 4.618, 11.354], [1.362, 2.436, 5.532], [8.961, 8.594, 11.433], [4.336, 0.395, 10.558], [9.0, 10.304, 5.198], [7.759, 6.973, 9.895], [5.268, 10.115, 8.301], [1.043, 3.939, 7.953], [8.203, 4.44, 5.414], [8.626, 9.184, 8.858], [5.741, 6.108, 11.21], [1.332, 1.982, 11.454], [0.641, 8.828, 9.878], [4.459, 1.349, 6.418], [6.108, 10.581, 16.631], [0.972, 0.906, 5.142], [4.507, 8.201, 9.99], [0.024, 10.211, 5.72], [1.613, 4.679, 11.672], [4.045, 9.175, 6.188], [4.344, 2.041, 10.48], [6.815, 3.069, 7.197], [0.403, 8.743, 5.198], [2.076, 5.134, 7.558], [9.358, 0.05, 8.41], [3.682, 5.298, 7.78], [0.218, 3.483, 5.005], [10.279, 6.094, 5.316], [7.656, 1.917, 5.079], [4.391, 6.671, 10.511], [0.74, 7.397, 12.094], [6.922, 2.259, 12.077], [3.073, 2.889, 9.901], [0.621, 7.326, 5.939], [3.977, 5.607, 9.347], [5.484, 2.415, 9.406], [5.161, 9.679, 9.847], [6.638, 9.448, 10.498], [2.228, 7.192, 5.728], [0.067, 8.742, 11.411], [4.264, 2.882, 5.889], [7.805, 0.562, 5.943], [8.265, 0.832, 7.488], [10.472, 1.141, 11.221], [7.995, 2.666, 9.65], [6.643, 4.801, 9.102], [6.435, 10.212, 5.939], [4.238, 3.925, 7.147], [1.679, 6.282, 11.317], [4.31, 6.599, 7.027], [1.313, 6.428, 9.744], [3.308, 7.849, 6.737], [1.739, 3.348, 10.704], [1.148, 7.739, 8.791], [9.979, 0.809, 9.705], [7.058, 3.302, 5.626], [7.949, 8.551, 10.176], [3.213, 6.691, 11.619], [5.545, 3.432, 5.01], [0.199, 7.421, 7.523], [9.405, 2.212, 11.825], [10.345, 7.612, 20.714], [5.396, 1.177, 14.169], [4.787, 4.115, 22.838], [0.905, 4.118, 24.312], [6.342, 9.407, 20.27], [1.235, 5.748, 20.148], [6.202, 5.87, 22.355], [3.673, 5.865, 22.55], [3.347, 0.614, 24.36], [9.445, 4.016, 16.903], [7.45, 2.364, 23.938], [8.935, 7.582, 18.977], [8.924, 5.866, 22.55], [7.451, 9.364, 23.938], [4.767, 9.299, 18.878], [2.382, 4.09, 20.568], [7.575, 0.586, 20.492], [8.596, 7.614, 24.362], [6.156, 4.118, 24.31], [6.2, 2.368, 22.352], [3.805, 4.163, 18.733], [2.202, 9.363, 23.94], [3.45, 7.725, 17.244], [10.368, 4.11, 20.561], [2.201, 5.864, 23.94], [4.788, 7.616, 22.839], [4.217, 9.094, 14.952], [7.512, 7.659, 20.428], [2.201, 2.364, 23.938], [0.906, 0.618, 24.311], [2.358, 7.738, 19.849], [10.039, 4.115, 22.838], [10.038, 7.617, 22.838], [0.905, 7.62, 24.314], [0.951, 2.369, 22.354], [10.44, 2.218, 18.779], [7.906, 2.386, 18.751], [9.052, 0.668, 19.068], [6.414, 5.842, 20.23], [3.674, 9.364, 22.55], [5.072, 4.154, 20.549], [9.075, 4.172, 18.831], [8.597, 0.614, 24.361], [4.486, 4.209, 16.908], [7.97, 9.509, 16.552], [7.591, 4.163, 20.479], [3.346, 7.612, 24.362], [3.673, 2.367, 22.549], [4.977, 7.651, 20.72], [8.923, 9.366, 22.55], [3.893, 0.761, 18.844], [3.347, 4.114, 24.364], [2.629, 2.429, 18.586], [10.037, 0.616, 22.837], [3.034, 10.647, 17.083], [6.493, 2.424, 20.268], [7.689, 5.83, 18.594], [4.786, 0.616, 22.837], [6.155, 0.62, 24.311], [0.952, 5.87, 22.356], [8.924, 2.366, 22.548], [6.155, 7.618, 24.313], [1.032, 9.328, 20.299], [0.952, 9.368, 22.354], [10.326, 0.586, 20.738], [5.036, 0.636, 20.68], [7.452, 5.864, 23.94], [6.202, 9.368, 22.355], [2.32, 0.411, 20.084], [4.904, 6.168, 18.76], [8.597, 4.114, 24.362], [1.306, 2.396, 20.242], [10.244, 9.357, 18.795], [4.323, 2.639, 11.988], [5.841, 4.012, 14.133], [10.236, 6.004, 18.767], [5.518, 6.262, 15.912], [7.065, 9.176, 14.704], [2.228, 5.387, 18.411], [5.621, 10.139, 14.998], [0.627, 6.32, 16.302], [5.217, 2.281, 18.684], [1.397, 8.792, 15.589], [9.081, 0.565, 16.869], [8.834, 7.762, 16.893], [0.279, 10.242, 12.018], [3.967, 7.678, 19.049], [6.749, 2.712, 16.403], [2.928, 9.111, 16.233], [5.606, 2.638, 13.182], [7.635, 9.428, 18.576], [0.868, 1.885, 16.394]]}, "run_times": ["melt and quench of 2 cells with the learned potential PET-MAD, 64 runs (164 atoms): 2,034 to 4,594 s each on 4 vCPUs (AMD EPYC, Intel Xeon).", "r²SCAN relaxation, 128 runs (164 atoms): 271 to 3,019 s each on 16 vCPUs (AMD EPYC, Intel Xeon).", "HSE06 single point, 4 runs (164 atoms): 438 to 837 s each on 16 vCPUs (AMD EPYC, Intel Xeon)."]}